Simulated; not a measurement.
{"formula": "C16H9ClF3N3O2", "space_group": "Pc", "property": "effective masses", "method": {"name": "r²SCAN+rVV10 without spin–orbit coupling or phonons, as the bare bands' conductivity masses, averaged over each edge's carriers at 300 K", "program": "The DFT code and BoltzTraP2 26.3.1"}, "notes": ["A carrier's mass is the harmonic mean over directions.", "The distance to the next band is the least at one k-point, among the states within 0.1 eV of the edge.", "A density-of-states mass gives the effective density of states at 300 K, and can lie under the conductivity mass where a band isn't parabolic.", "Values are capped at 50 mₑ. A heavier mass is only rough, and the interpolation's noise can make it far too light.", "Coordinates of k are in the reciprocal axes of the conventional cell.", "The remaining notes are on the crystal's structure and ground state.", "In a crystal of molecules, the gap in r²SCAN+rVV10 was typically 35 to 45% narrower than by G₀W₀ in our tests."], "caution": "The crystal's structure or ground state is in some doubt; see the notes after the results.", "values": {"electron_mass_mₑ": 12, "electron_masses_by_direction_mₑ": {"along c": 7.1, "along b": 9.6, "normal to the bc plane": "over 50"}, "electron_density_of_states_mass_mₑ": 7.9, "effective_density_of_conduction_states_at_300_K_per_cm3": 5.6e+20, "conduction_bottom_at": "zone-boundary point k = (0.5, 0.5, 0)", "distance_to_the_next_conduction_band_eV": 0.0, "hole_mass_mₑ": 5.9, "hole_masses_by_direction_mₑ": {"along b": 2.1, "at 19° from the normal to the ab plane": "over 50", "at 19° from a": "over 50"}, "hole_density_of_states_mass_mₑ": 6.6, "effective_density_of_valence_states_at_300_K_per_cm3": 4.2e+20, "valence_top_at": "zone-boundary point k = (0.5, 0.5, 0)", "distance_to_the_next_valence_band_eV": 0.0}, "structure": {"cell": {"a": 10.622, "b": 5.037, "c": 13.647, "beta": 92.39}, "sites": [["C", "2a", 0, 0.0077, 0], ["C", "2a", 0.0162, 0.0643, 0.0994], ["C", "2a", 0.0653, 0.197, 0.4568], ["C", "2a", 0.0976, 0.0912, 0.6567], ["C", "2a", 0.1476, 0.3496, 0.5146], ["C", "2a", 0.1636, 0.2996, 0.6151], ["C", "2a", 0.2401, 0.4763, 0.6777], ["C", "2a", 0.3451, 0.3586, 0.1559], ["C", "2a", 0.4586, 0.4443, 0.5262], ["C", "2a", 0.5028, 0.2948, 0.8737], ["C", "2a", 0.5298, 0.4933, 0.4368], ["C", "2a", 0.5718, 0.2611, 0.7904], ["C", "2a", 0.6256, 0.3143, 0.4163], ["C", "2a", 0.6689, 0.4362, 0.7721], ["C", "2a", 0.696, 0.3505, 0.3344], ["C", "2a", 0.7464, 0.4011, 0.6841], ["H", "2a", 0.0509, 0.2412, 0.3795], ["H", "2a", 0.1094, 0.0536, 0.7348], ["H", "2a", 0.1961, 0.5132, 0.4811], ["H", "2a", 0.4392, 0.1493, 0.0527], ["H", "2a", 0.4269, 0.1574, 0.8875], ["H", "2a", 0.5491, 0.0992, 0.7409], ["H", "2a", 0.6459, 0.1508, 0.4659], ["H", "2a", 0.7721, 0.215, 0.3196], ["H", "2a", 0.9647, 0.2258, 0.1311], ["O", "2a", 0.2942, 0.2831, 0.3023], ["O", "2a", 0.4444, 0.2209, 0.5601], ["N", "2a", 0.2114, 0.4748, 0.2684], ["N", "2a", 0.3765, 0.2145, 0.2325], ["N", "2a", 0.4096, 0.3361, 0.0699], ["Cl", "2a", 0.8951, 0.1969, 0.9286], ["F", "2a", 0.7156, 0.4196, 0.1132], ["F", "2a", 0.7337, 0.1591, 0.6436], ["F", "2a", 0.8703, 0.4367, 0.7064]], "relaxed_in": "r²SCAN+rVV10", "starting_structure": "a measured one from the Crystallography Open Database"}, "ground_state": {"method": "r²SCAN+rVV10", "program": "dft", "energy_above_hull_meV_per_atom": 353, "magnetic_order": "none"}, "notes_on_the_results": {"notes": ["Electrons, whose edge lies at the zone-boundary point k = (0.5, 0.5, 0): 7.07 mₑ along c, 9.62 along b and 72 normal to the bc plane, with a harmonic mean of 11.6. Their density-of-states mass, with all bands and valleys, is 7.91 mₑ. At the edge's own wavevector, the next band lies 0.09 eV higher. Among the states within 0.1 eV of the edge, that vertical distance falls to zero.", "Holes, whose edge lies at the zone-boundary point k = (0.5, 0.5, 0): 2.09 mₑ along b, 53 at 19° from the normal to the ab plane and 110 at 19° from a, with a harmonic mean of 5.93. Their density-of-states mass, with all bands and valleys, is 6.58 mₑ. At the edge's own wavevector, the next band lies 0.04 eV lower. Among the states within 0.1 eV of the edge, that vertical distance falls to zero.", "The remaining notes are on the crystal's structure and ground state.", "The crystal's relaxation moved far from the starting structure.", "Its volume ends 7% smaller than in the measured structure from which it began. The calculation leaves out thermal and zero-point expansion."], "on_the_method": {"known_error": "We have no test on crystals of molecules or on bands as narrow as its electrons' and holes', whose masses depend strongly on the functional, and whose real carriers often hop as small polarons."}}, "run_times": {"this_property": ["r²SCAN+rVV10 single point with band energies, 5 runs (68 atoms, 16 k-points): from 42 s (bands at 25 k-points) to 4.5 min (bands at 320 k-points) on 16 vCPUs (Intel Xeon), summing to 12 min.", "BoltzTraP2, band interpolation and Boltzmann transport (68 atoms, 6 bands, 194 irreducible k-points): 3 s on 4 vCPUs (AMD EPYC).", "Together these used 3.3 vCPU-hours."]}}